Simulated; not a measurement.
{"formula": "MgAgGa4", "space_group": "P2/m", "property": "optical response and colour of a metal", "method": {"name": "r²SCAN", "program": "dft", "known_error": "In our tests on 21 metals, its reflectance near 633 nm missed the measured one by 4 percentage points in the median, but by 19 to 28 in copper, TiN and AuAl₂, and in an earlier test by 38 in VN."}, "notes": ["The spectrum is that of independent particles, without local fields or spin–orbit coupling. The free electrons' damping isn't calculated, but taken as 0.1 eV. The transitions between bands are smeared by 0.1 eV, and their lifetimes, which would smooth peaks and dips, are left out.", "A reflectance is a flat surface's at normal incidence, and the colour is that of its mirror reflection in daylight. They and ε are means over polarisations. The film is free-standing and has that mean ε, and the sunlight is AM1.5G. The sphere is far smaller than the wavelength, and a value for a range is a mean over photon energy.", "The lowest plasmon is taken as the first energy at which ε₁ rises through zero with an ε₂ under 2, or under 5 if that zero is sharp. The strongest peak of energy loss can lie far higher. Over 8 eV ε₁ often grazes zero, so the plasmon can be many eV wide, and another zero could have counted. Its energy hasn't been tested against measurement."], "structure": {"cell": {"a": 3.966, "b": 3.101, "c": 8.694, "beta": 90.73}, "sites": [["Mg", "1a", 0, 0, 0], ["Ag", "1h", 0.5, 0.5, 0.5], ["Ga", "2m", 0.0003, 0, 0.6635], ["Ga", "2n", 0.4999, 0.5, 0.8232]], "relaxed_in": "r²SCAN", "starting_structure": "a calculated one from the Alexandria database"}, "values": {"unscreened_plasma_energy_of_free_electrons_eV": 8.8, "least_unscreened_plasma_energy_over_polarisations_eV": 7.97, "polarisation_of_plasmon_and_onset": "in the direction in which the crystal conducts best", "lowest_plasmon_eV": 13.17, "interband_onset_eV": null, "reflectance_percent": {"450 nm": 84, "550 nm": 82, "633 nm": 81, "650 nm": 81}, "permittivity_at_633_nm": {"ε1": -31, "ε2": 27}, "interband_ε2": {"0.5 eV": 131, "0.75 eV": 79, "1 eV": 59, "1.25 eV": 45, "1.5 eV": 36, "2 eV": 25, "3 eV": 9.4, "5 eV": 2.2}, "plasmonic_quality_−ε1/ε2_at_633_nm": 1.2, "colour_CIELAB": {"L*": 92, "a*": 0, "b*": -1, "C*": 1}, "sunlight_absorbed_by_an_opaque_piece_percent": 15, "daylight_through_a_10_nm_film_percent": 11, "width_of_hyperbolic_range_eV": 0.0, "absorption_of_a_small_sphere_in_water_um2_per_um3": {"400 to 700 nm": 5.5, "700 to 1350 nm": 1.5}, "mean_interband_ε2_from_800_to_2500_nm": 64}, "ground_state": {"method": "r²SCAN", "program": "dft", "energy_above_hull_meV_per_atom": 108, "magnetic_order": "none"}, "notes_on_the_results": {"notes": ["The free electrons' plasma energy is 8.80 eV (9.5 along b, 8.9 along a and 8.0 along c). The plasmon is given for light polarised in the direction in which the crystal conducts best. With the transitions between bands, the lowest plasmon lies at 13.17 eV, where that polarisation's ε₁ rises through zero and ε₂, with the free electrons' part, is 0.36.", "For light polarised in the direction in which the crystal conducts best, the ε₂ of the transitions between bands is already over 1 at 0.3 eV, the lowest energy that is looked at, so no onset is given. A clear window, in which it stays under 1 just above the plasmon, is looked for only where the plasmon lies under 5 eV.", "At 633 nm, depending on the polarisation, the reflectance runs from 78 to 87%, a contrast of 9 points.", "The absorption of a small sphere of it in water has no strong, clear peak between 0.5 and 5 eV, but rises to 86 μm² per μm³ by 5 eV. The sphere's plasmon needs ε₁ near −3.5 and a small ε₂."]}, "run_times": {"this_property": ["r²SCAN single point with independent-particle optics (6 atoms, 576 k-points, 288-point k-mesh for the optics, 75 bands, k·p interpolation between the k-points): 2.1 min on 4 vCPUs (AMD EPYC)."]}}